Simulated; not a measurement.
{"formula": "Cd2Os2O7", "space_group": "Fd-3m", "property": "magnetic ground state among collinear orders", "method": {"name": "r²SCAN", "program": "dft", "known_error": "On insulators without a U in our tests, it told rightly whether a magnet has a net moment or is an antiferromagnet in 124 of 135, missed measured ordered moments by 0.4 μB on average, and gave an order to 9 of 22 that really have none. Its competing phases and elements may have used one too. Put on one zero, their energies agreed within 0.13 meV per atom in nine of ten, but about one magnetic run in fifty ended in another state."}, "notes": ["The moments are spins alone, and a site's is that within a sphere whose radius is about 0.4 of its atom's shortest bond. That holds only a third to three quarters of a 4d or 5d ion's spin.", "A label such as O2 counts that element's sites, in the structure's order.", "The values with spin–orbit coupling rest on a further run, with no atom moved and the spins started along c. All the others leave it out.", "With spin–orbit coupling a gap in r²SCAN is usually too narrow, so it needn't be nearer the real one than the gap without.", "The magnetic orders were compared without spin–orbit coupling, which is strong on Os, and can change which is lowest."], "caution": "Some of these results are doubtful; see the notes after them.", "structure": {"origin_choice": 2, "cell": {"a": 10.196}, "sites": [["Cd", "16c", 0, 0, 0], ["Os", "16d", 0.5, 0.5, 0.5], ["O", "8a", 0.125, 0.125, 0.125], ["O", "48f", 0.4309, 0.125, 0.125]], "relaxed_in": "r²SCAN", "starting_structure": "a calculated one from the Materials Project"}, "values": {"magnetic_order": "antiferromagnetic", "kind_of_order_is_decided_in_this_method": true, "net_moment_μB_per_formula_unit": 0.0, "site_moments_μB": {"Os": [1.07, -1.07], "O2": [0.11, -0.11, 0.0]}, "with_spin_orbit": {"sizes_of_spin_moments_μB": {"Os": 1.01}}, "without_it_on_the_same_k_points": {"sizes_of_spin_moments_μB": {"Os": 1.07}}, "list_of_orders": [{"order": "the ground state's order (spins opposed in 2/3 of the Os–Os pairs at 3.60 Å and 1/3 at 6.23 Å)", "energy_meV_per_magnetic_atom": -172}, {"order": "spins opposed in 2/3 of the Os–Os pairs at 3.60 Å and 2/3 at 6.23 Å", "energy_meV_per_magnetic_atom": -149}, {"order": "spins opposed in half of the Os–Os pairs at 3.60 Å and half at 6.23 Å", "energy_meV_per_magnetic_atom": -102}, {"order": "spins opposed in 1/3 of the Os–Os pairs at 3.60 Å and 2/3 at 6.23 Å", "energy_meV_per_magnetic_atom": -62}, {"order": "parallel spins (0.6 μB on Os)", "energy_meV_per_magnetic_atom": 0}]}, "measured": ["The measured magnetic order is antiferromagnetic, in an all-in/all-out pattern, down to 4 K, by neutron diffraction, on a powder (Calder et al., Nature Communications, 2016).", "The measured ordered moment of its Os atoms is 0.59 μB, by neutron diffraction (quoted by Kataoka et al., arXiv:2112.11558, 2021).", "A real order can be non-collinear, or repeat over a longer distance than any of the few arrangements that are calculated.", "An ordered moment that is measured by neutrons includes the orbital part, and in an antiferromagnet is lowered by zero-point fluctuations of the spins, while a calculated one is the spin within a sphere."], "ground_state": {"method": "r²SCAN", "program": "dft", "energy_above_hull_meV_per_atom": 0}, "notes_on_the_results": {"notes": ["By their coarse meshes of k-points, the list's energies can be several meV off.", "Spins are opposed in 2/3 of the Os–Os pairs at 3.60 Å.", "This is the lowest state found from seven collinear starts. The list's distances and energies, per Os, are from rougher runs with fewer k-points, on the structure relaxed from parallel spins. With the two compared states relaxed and with the full k-points, this state lies 218 meV per Os below parallel spins. The list leaves out the state without moments, which lies at +35. In the list, the states at −149, −102, −62 and 0 are metals.", "In its magnetic order, a distortion shifts atoms by up to 0.07 Å, which is averaged out in the structure that is given. Before that averaging, Os has 6 O (2 at 1.91, 2 at 1.93 and 2 at 1.97 Å).", "The ground state's band edges weren't searched for again with spin–orbit coupling, so its gap with that may be too wide.", "Without a U, the gap in r²SCAN of a compound with moments on an open d shell can be several times too narrow."]}}